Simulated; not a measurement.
{"formula": "TlNiO3", "space_group": "Pnma", "property": "magnetic ground state among collinear orders", "method": {"name": "r²SCAN+U (U = 2.4 eV on Ni)", "program": "dft", "known_error": "On oxides and halides with a U in our tests, it told rightly whether a magnet has a net moment or is an antiferromagnet in 158 of 184, missed measured ordered moments by 0.3 μB on average, and gave an order to 10 of 11 that really have none. Its competing phases and elements may have used one too. Put on one zero, their energies agreed within 0.13 meV per atom in nine of ten, but about one magnetic run in fifty ended in another state."}, "notes": ["The moments are spins alone, and a site's is that within a sphere whose radius is about 0.4 of its atom's shortest bond.", "A label such as O1 counts that element's sites, in the structure's order.", "The values with spin–orbit coupling rest on a further run, with no atom moved and the spins started along c. All the others leave it out.", "The polarisation is averaged over about 0.1 eV.", "The measured crystal that matches it was made under high pressure, and may be only metastable at normal pressure."], "caution": "Some of these results are doubtful; see the notes after them.", "values": {"magnetic_order": "ferromagnetic", "kind_of_order_is_decided_in_this_method": true, "net_moment_μB_per_formula_unit": 1.0, "magnetisation_T": 0.22, "site_moments_μB": {"Ni": 1.2, "O1": -0.07, "O2": -0.09}, "spin_polarisation_at_fermi_level_percent": 100, "whole_band_gap_of_the_insulating_spin_eV": 1.39, "with_spin_orbit": {"sizes_of_spin_moments_μB": {"Ni": 1.2}, "net_spin_moment_μB_per_formula_unit": 1.0}, "without_it_on_the_same_k_points": {"sizes_of_spin_moments_μB": {"Ni": 1.2}, "net_spin_moment_μB_per_formula_unit": 1.0}, "list_of_orders": [{"order": "parallel spins", "energy_meV_per_magnetic_atom": 0}, {"order": "spins opposed in none of the Ni–Ni pairs at 3.76 Å, half at 3.81 Å and none at 5.25 Å", "energy_meV_per_magnetic_atom": 31}, {"order": "spins opposed in half of the Ni–Ni pairs at 3.76 Å, none at 3.81 Å and none at 5.25 Å", "energy_meV_per_magnetic_atom": 78}, {"order": "spins opposed in half of the Ni–Ni pairs at 3.76 Å, none at 3.81 Å and all at 5.25 Å", "energy_meV_per_magnetic_atom": 78}, {"order": "spins opposed in all of the Ni–Ni pairs at 3.76 Å, all at 3.81 Å and none at 5.25 Å", "energy_meV_per_magnetic_atom": 317}]}, "structure": {"cell": {"a": 5.373, "b": 7.611, "c": 5.25}, "sites": [["Tl", "4c", 0.0494, 0.25, 0.4844], ["Ni", "4a", 0, 0, 0], ["O", "4c", 0.457, 0.25, 0.6043], ["O", "8d", 0.2055, 0.5568, 0.7031]], "relaxed_in": "r²SCAN+U (U = 2.4 eV on Ni)", "starting_structure": "a measured one from the Crystallography Open Database"}, "ground_state": {"method": "r²SCAN+U", "program": "dft", "energy_above_hull_meV_per_atom": 54}, "notes_on_the_results": {"notes": ["By their coarse meshes of k-points, the list's energies can be several meV off.", "Another structure of this formula, a measured one (COD 4002507) in space group P2_1/c, lies 5 meV per atom below the crystal.", "The pairs that O bridges at over 140° are Ni–O–Ni at 3.76 Å (147°) and 3.81 Å (145°).", "This is the lowest state found from 17 collinear starts. The list's distances and energies, per Ni, are from rougher runs with fewer k-points, on the structure relaxed from parallel spins. With the two compared states relaxed and with the full k-points, the best other state of short period (spins opposed in none of the pairs at 3.76 Å, all at 3.81 Å and none at 5.25 Å) lies 67 meV per Ni higher. An order that turns over less often, as with two layers up and two down, lies closer to parallel spins, at +29 meV per Ni with the full k-points, but isn't counted as the best other state. The list leaves out further states, from +84 up.", "The electrons with a U may settle in several states, and this is the lowest that a search found in this cell.", "It is a half-metal, with its gap in the minority spin.", "The crystal comes out as a metal with its U, which suits insulators: a U favours moments, and an order of charges or orbitals that would open a gap can be missed."]}}